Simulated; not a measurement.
{"material": "amorphous Hf₈₀Zr₂₀ oxide", "family": "amorphous high-κ oxides", "design": {"base": "Hf", "second": "Zr", "second_percent": 20, "third": null, "third_percent": 0, "fourth": null, "fourth_percent": 0, "nitrogen": 0}, "nominal_atomic_percent": {"Hf": 26.67, "O": 66.67, "Zr": 6.67}, "method": "One cell of this glass, which learned potentials quenched from the melt and DFT then relaxed. One cell's values scatter about the glass's. Springs kept the hot anions from pairing. So fast a quench leaves more disorder than a real glass has, and the composition may really crystallise or unmix. VASP then calculated the cells in r²SCAN+rVV10 at one k-point, without spin. A cell counts as relaxed if no force is over 0.15 eV/Å. A learned potential proposes how the ions follow a strain or a field, and directions in which it slides are pinned. That can leave one cell's modulus a fifth too high. The moduli are Voigt's averages, an upper bound. Neighbours are counted within 1.32 times the cation's usual distance to its three nearest anions, and their means are over the cations. The mean bond length averages each kind of bond's median. The formation energy is from the elements' crystals and molecules, whose runs had their own cutoff and k-meshes, with no correction. The electrons' responses are plain r²SCAN's. The spectrum is of independent electrons on a finer mesh, with the empty bands raised by HSE06's shift. Tauc's line is fitted where α is 30,000 to 200,000 per cm, and no gap is given where it ends well below the cells' lowest transitions. The index is at 633 nm, from ε∞ in a finite field, with that spectrum's dispersion.", "check_against_measurements": {"summary": "Against measurements on dense films and bulk glasses of oxides and oxynitrides, this method's mean error, and its root-mean-square error in a change, were: density 1% low and 5% (45 cases); Young's modulus 18% low and 21% (29 cases); index 1% high and 3% (34 cases); dielectric constant κ 3% low and 37% (76 cases); Tauc gap 13% low and 23% (31 cases, and 1 with no value). Over amorphous materials of all sorts, they were 1% high and 2% for 50 bond lengths, and 1% high and 13% for 53 coordination numbers. No formation energy or thermal conductivity was compared.", "properties": {"density": {"bar": "met", "least_change_taken_as_resolved": "12%"}, "Young's modulus": {"bar": "missed, with an error in a change of 21% (23% among films), against a bar of 11% and 64% for predicting no change", "least_change_taken_as_resolved": "26%"}, "refractive index": {"bar": "missed, with an error in a change of 4.1% among films, against a bar of 3.5% and 19% for predicting no change", "least_change_taken_as_resolved": "7%"}, "dielectric constant κ": {"bar": "missed, with an error in a change of 37% (45% among films), against a bar of 15% and 90% for predicting no change", "least_change_taken_as_resolved": "57%"}, "Tauc gap": {"bar": "missed, with an error in a change of 23%, against a bar of 9% and 39% for predicting no change", "least_change_taken_as_resolved": "26%"}, "mean bond length": {"bar": "missed, with an error in a change of 2.7% among films, against a bar of 2% and 22% for predicting no change", "least_change_taken_as_resolved": "4%"}, "mean coordination number": {"bar": "missed, with an error in a change of 13% (15% among films), against a bar of 10% and 69% for predicting no change", "least_change_taken_as_resolved": "17%"}}}, "atoms_in_the_cell": {"Hf": 27, "O": 66, "Zr": 6}, "density_g_per_cm3": 8.864, "youngs_modulus_gpa": 152.269, "mean_coordination": 6.727, "mean_bond_length_angstrom": 2.117, "formation_energy_ev_per_atom": -3.709, "static_dielectric_constant": 23.575, "refractive_index": 2.127, "tauc_gap_ev": 5.28, "bulk_modulus_gpa": 139.35, "shear_modulus_gpa": 57.77, "electronic_dielectric_constant": 4.387, "hse06_gap_between_levels_at_gamma_ev": 5.083, "failures": [], "structure_from_the_learned_potential": {"cubic_cell_side_angstrom": 10.679, "positions_angstrom": {"Hf": [[8.103, 5.584, 2.004], [10.395, 0.923, 8.212], [7.379, 3.214, 8.552], [5.925, 5.7, 5.05], [4.991, 6.569, 1.824], [6.958, 2.73, 3.368], [1.013, 6.843, 8.582], [2.806, 0.708, 10.355], [2.132, 3.701, 9.193], [8.774, 6.125, 9.372], [10.152, 3.542, 0.181], [8.003, 8.334, 7.198], [3.299, 8.062, 10.124], [10.33, 8.714, 0.335], [8.484, 0.815, 0.366], [1.921, 1.63, 5.592], [2.221, 9.029, 2.752], [0.348, 9.149, 5.541], [10.443, 4.159, 7.013], [6.562, 8.147, 10.188], [10.34, 3.876, 3.618], [5.642, 10.416, 1.838], [5.249, 3.026, 0.597], [4.977, 5.587, 8.369], [8.13, 0.79, 5.883], [10.12, 0.69, 3.168], [7.98, 8.203, 4.098]], "O": [[6.802, 6.55, 0.803], [7.16, 1.142, 2.062], [3.393, 2.719, 10.43], [0.167, 4.534, 9.034], [9.844, 10.453, 9.853], [9.376, 2.206, 6.904], [3.241, 3.213, 5.291], [1.35, 3.94, 0.513], [1.246, 1.657, 9.475], [3.051, 7.35, 1.564], [10.521, 6.6, 10.521], [5.938, 4.215, 9.613], [8.547, 8.042, 10.281], [3.824, 9.895, 9.393], [8.626, 4.658, 7.88], [7.007, 9.674, 5.881], [9.193, 10.191, 4.48], [4.712, 2.402, 2.545], [6.539, 6.588, 3.288], [6.159, 4.083, 7.031], [0.862, 0.217, 6.602], [6.798, 1.904, 10.121], [4.874, 6.793, 10.055], [9.522, 10.163, 1.67], [4.763, 0.869, 0.363], [9.201, 2.221, 9.539], [9.724, 7.233, 8.007], [10.362, 4.86, 5.216], [6.874, 1.473, 7.539], [2.058, 10.324, 1.14], [7.023, 6.82, 8.517], [4.214, 4.77, 1.427], [8.487, 4.625, 0.003], [5.068, 8.634, 0.936], [2.281, 5.961, 10.079], [3.252, 7.235, 8.207], [9.413, 8.023, 5.578], [4.205, 8.531, 5.675], [8.25, 4.384, 3.665], [0.712, 7.948, 1.884], [0.786, 2.191, 3.996], [3.724, 0.738, 5.61], [3.658, 4.181, 8.091], [8.826, 2.002, 4.187], [5.61, 3.81, 4.495], [6.519, 9.432, 3.379], [6.958, 10.1, 0.165], [6.728, 3.913, 1.746], [4.574, 6.049, 6.412], [1.315, 8.242, 7.019], [1.325, 8.579, 9.795], [1.264, 2.755, 7.208], [9.114, 10.198, 7.268], [1.703, 4.688, 3.059], [4.205, 5.945, 3.802], [7.197, 7.094, 5.741], [6.5, 9.301, 8.432], [4.375, 1.538, 8.073], [1.415, 5.58, 7.05], [8.898, 7.34, 2.634], [1.75, 7.976, 4.505], [10.115, 4.931, 1.886], [6.278, 1.396, 5.017], [4.041, 9.98, 3.123], [1.084, 10.348, 3.889], [9.744, 2.121, 1.584]], "Zr": [[2.818, 7.13, 6.111], [5.106, 10.033, 4.956], [5.701, 0.4, 9.045], [1.379, 5.908, 1.294], [4.933, 2.523, 6.368], [3.631, 4.001, 3.371]]}}, "structure_relaxed_by_dft": {"cubic_cell_side_angstrom": 10.636, "positions_angstrom": {"Hf": [[8.123, 5.63, 2.022], [10.356, 0.93, 8.176], [7.343, 3.174, 8.493], [6.041, 5.633, 4.936], [5.088, 6.351, 1.691], [6.824, 2.737, 3.381], [0.899, 6.784, 8.537], [2.959, 0.752, 10.039], [2.096, 3.811, 9.136], [8.544, 6.085, 9.489], [10.123, 3.482, 0.199], [8.025, 8.281, 7.193], [3.192, 8.051, 10.181], [10.211, 8.635, 0.326], [8.445, 0.814, 0.342], [1.889, 1.625, 5.566], [2.324, 8.941, 2.653], [0.42, 9.066, 5.424], [10.326, 4.152, 7.056], [6.446, 8.188, 10.088], [10.242, 3.831, 3.681], [5.585, 10.379, 1.823], [5.166, 3.058, 0.588], [5.003, 5.649, 8.32], [8.101, 0.799, 5.822], [10.08, 0.675, 3.118], [7.943, 8.236, 4.069]], "O": [[7.033, 6.558, 0.579], [7.08, 1.289, 1.959], [3.393, 2.778, 10.314], [0.105, 4.41, 9.073], [9.887, 10.432, 9.855], [9.193, 2.24, 6.93], [3.048, 3.301, 5.337], [1.362, 3.881, 0.553], [1.244, 1.673, 9.476], [3.128, 7.224, 1.591], [10.339, 6.537, 10.511], [5.897, 4.238, 9.591], [8.48, 8.166, 9.947], [4.119, 9.649, 9.405], [8.547, 4.662, 7.964], [7.041, 9.613, 5.815], [9.217, 10.193, 4.503], [4.712, 2.401, 2.562], [6.596, 6.688, 3.208], [6.17, 4.126, 7.037], [0.862, 0.148, 6.527], [6.766, 1.928, 10.046], [4.81, 6.73, 10.133], [9.411, 10.075, 1.664], [4.75, 0.932, 0.36], [9.148, 2.177, 9.49], [9.598, 7.009, 7.953], [10.279, 4.857, 5.254], [6.614, 1.516, 7.421], [2.464, 9.96, 0.843], [6.842, 6.789, 8.432], [3.908, 4.699, 1.388], [8.409, 4.494, 0.113], [5.219, 8.491, 1.136], [2.211, 5.886, 10.005], [3.321, 7.164, 8.197], [9.412, 8.012, 5.537], [4.22, 8.676, 5.828], [8.084, 4.43, 3.728], [0.789, 7.891, 1.799], [0.775, 2.155, 3.975], [3.783, 0.91, 5.65], [3.74, 4.043, 7.948], [8.822, 2.069, 4.126], [5.464, 3.702, 4.642], [6.582, 9.551, 3.356], [6.879, 10.104, 0.114], [6.375, 4.286, 1.888], [4.658, 6.029, 6.308], [1.262, 8.084, 6.945], [1.248, 8.493, 9.677], [1.117, 2.641, 7.185], [9.044, 10.201, 7.292], [1.664, 4.664, 3.137], [4.34, 5.87, 3.698], [7.197, 7.074, 5.695], [6.557, 9.3, 8.32], [4.087, 1.341, 8.251], [1.454, 5.342, 7.242], [8.932, 7.399, 2.569], [1.896, 7.938, 4.456], [10.073, 4.857, 1.945], [6.372, 1.326, 4.837], [4.053, 9.998, 3.182], [1.103, 10.254, 3.701], [9.705, 2.044, 1.56]], "Zr": [[2.974, 7.203, 6.129], [5.157, 10.136, 4.958], [5.742, 0.381, 8.973], [1.449, 5.79, 1.367], [4.665, 2.749, 6.591], [3.61, 3.984, 3.406]]}}, "run_times": ["melt and quench on the learned potential PET-MAD-S 1.6 (with VASP's single points, to correct its pressure), 6 runs (99 to 102 atoms): 3,767 to 12,728 s each on 4 vCPUs (AMD EPYC, Intel Xeon).", "r²SCAN+rVV10 relaxation in VASP, 6 runs (99 to 102 atoms): 471 to 1,698 s each on 16 vCPUs (AMD EPYC, Intel Xeon).", "r²SCAN response to a field in VASP, 4 runs (99 to 102 atoms): 890 to 2,166 s each on 16 vCPUs (AMD EPYC, Intel Xeon).", "r²SCAN+rVV10 force constants in VASP, 4 runs (99 to 102 atoms): 552 to 1,102 s each on 16 vCPUs (AMD EPYC).", "r²SCAN+rVV10 elastic constants in VASP, 6 runs (99 to 102 atoms): 890 to 1,618 s each on 16 vCPUs (AMD EPYC).", "HSE06 levels in VASP, 4 runs (99 to 102 atoms): 290 to 377 s each on 16 vCPUs (AMD EPYC).", "r²SCAN optical spectrum in VASP, 4 runs (99 to 102 atoms): 719 to 935 s each on 16 vCPUs (AMD EPYC)."]}